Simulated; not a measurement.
{"formula": "CsTlAg2Br6", "space_group": "R3", "property": "refractive index and optical absorption", "method": {"name": "r²SCAN+rVV10 by independent particles, moved to HSE06's gap, without excitons, local fields, phonons or spin–orbit coupling", "program": "dft", "known_error": "In our tests on 54 crystals with direct gaps over 1.2 eV, it missed the refractive index measured below the gap by 3% on average, while Abbe numbers were about a quarter too high, and absorption near the edge was often only half the measured."}, "notes": ["The onsets share the error of HSE06's gap. In our tests on 80 compounds of Cu or Ag, HSE06 missed the measured gap by 0.35 eV on average, and was usually too narrow.", "In our tests on five halides of Tl or Pb, HSE06's gap with the coupling was 0.4 to 1.0 eV narrower than the measured one.", "Coordinates of k are in the reciprocal axes of the conventional cell.", "The remaining notes are on the crystal's structure and ground state.", "r²SCAN+rVV10 puts Cu's and Ag's filled d levels too high, so such a compound's gap is typically 1 to 2 eV too narrow, and can close."], "caution": "Some of these results are doubtful; see the notes after them.", "structure": {"cell": {"a": 7.308, "c": 20.288}, "sites": [["Cs", "3a", 0, 0, 0], ["Tl", "3a", 0, 0, 0.452], ["Ag", "3a", 0, 0, 0.2656], ["Ag", "3a", 0, 0, 0.7934], ["Br", "9b", 0.003, 0.3478, 0.8569], ["Br", "9b", 0.0009, 0.5365, 0.0294]], "relaxed_in": "r²SCAN+rVV10", "starting_structure": "a calculated one from the Alexandria database"}, "values": {"refractive_index_at_long_wavelengths": 2.25, "electronic_permittivity": 5.08, "refractive_index_at_589_nm": 2.34, "refractive_index_at_589_nm_by_polarisation": {"across c": 2.41, "along c": 2.21}, "birefringence_at_long_wavelengths": 0.013, "birefringence_at_589_nm": 0.196, "abbe_number": null, "onset_of_direct_absorption_at_1_per_μm_eV": 1.33, "onset_above_band_gap_eV": 0.26, "onset_of_direct_absorption_at_10_per_μm_eV": 1.84, "direct_absorption_at_589_nm_per_μm": 3.4, "efficiency_of_an_ideal_solar_cell_0.5_μm_thick_by_direct_absorption_percent": 26.2}, "ground_state": {"method": "r²SCAN+rVV10", "program": "dft", "energy_above_hull_meV_per_atom": 60, "magnetic_order": "none"}, "notes_on_the_results": {"notes": ["Every transition is moved up by 0.71 eV, which makes the least direct gap 1.13 eV, as in HSE06. The band gap in HSE06 is 1.07 eV, and without phonons nothing is absorbed between the two.", "The transition across r²SCAN+rVV10's least direct gap, at a point near k = (0, 0, 0.21), is weak: its Kane energy 2|p|²/m is 0.03 eV, as a mean over polarisations (0.05 across c and 0.00 along c). The first transition at that point whose mean Kane energy is 1 eV or more lies 1.11 eV higher.", "Some polarisation reaches 1 per μm at 1.24 eV, and at 1.43 eV all of them do, a spread of 0.18 eV. By axis, it is first reached at 1.24 eV across c and 1.43 eV along c.", "Up to 8 eV, the mean ε₂, smoothed by 0.1 eV, has peaks of 2.4 at 1.8 eV, 2.8 at 2.5 eV and 3.4 at 5.5 eV.", "Light of 589 nm lies above the direct gap, so the index there is the real part of a complex one, which we haven't tested and which can change fast with the wavelength. The mean index doesn't rise from 656 nm to 486, where it is 2.31 and 2.17, so it has no Abbe number.", "Sunlight (AM1.5G) offers 45.0 mA/cm² above the band gap of 1.07 eV, of which a film 500 nm thick on a mirror, with no reflection at its front, absorbs 37.0 by direct transitions. With only the radiative loss of a perfect absorber with that gap, a film's efficiency would be 26.2%. That is as uncertain as the absorption near the edge.", "The shift exceeds the gap that it corrects, so the strength of the absorption near the edge is uncertain. If p, d or f levels of Tl form a band edge, spin–orbit coupling mixes them, which can brighten a weak or forbidden transition, though not one that parity forbids, and can shrink the spread between polarisations."]}, "run_times": {"this_property": ["HSE06 single point with band energies (10 atoms, 4×4×4 k-mesh, bands at 3 k-points): 2.0 min on 16 vCPUs (Intel Xeon).", "r²SCAN+rVV10 single point with independent-particle optics (10 atoms, 100 k-points, 106 bands, k·p interpolation between the k-points): 48 s on 4 vCPUs (Intel Xeon).", "r²SCAN+rVV10 single point with independent-particle optics (10 atoms, 100 k-points, 1 k-point for the optics, 14 empty bands): 63 s on 4 vCPUs (Intel Xeon).", "Together these used 39 vCPU-minutes."]}}